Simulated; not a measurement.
{"formula": "Ca2CoPdO5", "space_group": "Cmc2_1", "property": "refractive index and optical absorption", "method": {"name": "r²SCAN+U by independent particles, moved to HSE06's gap, without excitons, local fields, phonons or spin–orbit coupling", "program": "dft", "known_error": "We have no test on magnets, and in our tests on 54 other crystals with direct gaps over 1.2 eV, it missed the refractive index measured below the gap by 3% on average."}, "notes": ["HSE06 can hold up moments and open a false gap in a compound that is really a metal, as many with one d electron or a mixed valence are.", "The onsets share the error of HSE06's gap. In our tests on 44 magnetic insulators of 3d metals, HSE06 missed the measured gap, mostly an edge of absorption, by 0.7 eV on average, and was usually too wide.", "The remaining notes are on the crystal's structure and ground state.", "In our tests on oxides, the gap in r²SCAN with a U missed measured ones by 0.5 eV on average, and was about as often too wide as too narrow.", "r²SCAN+U can choose the wrong magnetic order, or give one to a crystal that really has none."], "caution": "Some of these results are doubtful; see the notes after them.", "structure": {"cell": {"a": 3.183, "b": 13.846, "c": 9.478}, "sites": [["Ca", "4a", 0, 0.1113, 0], ["Ca", "4a", 0, 0.1248, 0.4039], ["Co", "4a", 0, 0.4777, 0.2236], ["Pd", "4a", 0, 0.2217, 0.6848], ["O", "4a", 0, 0.079, 0.6523], ["O", "4a", 0, 0.2749, 0.0485], ["O", "4a", 0, 0.2893, 0.32], ["O", "4a", 0, 0.3724, 0.6967], ["O", "4a", 0, 0.4979, 0.4232]], "relaxed_in": "r²SCAN+U (U = 2.3 eV on Co)", "starting_structure": "a calculated one from the Alexandria database"}, "values": {"refractive_index_at_long_wavelengths": 2.56, "electronic_permittivity": 6.55, "refractive_index_at_589_nm": 3.0, "refractive_index_at_589_nm_by_polarisation": {"along a": 2.95, "along b": 3.48, "along c": 2.57}, "birefringence_at_long_wavelengths": 0.375, "birefringence_at_589_nm": 0.915, "abbe_number": null, "onset_of_direct_absorption_at_1_per_μm_eV": 1.9, "onset_above_band_gap_eV": 0.53, "onset_of_direct_absorption_at_10_per_μm_eV": 2.31, "direct_absorption_at_589_nm_per_μm": 8.7, "efficiency_of_an_ideal_solar_cell_0.5_μm_thick_by_direct_absorption_percent": 20.0}, "ground_state": {"method": "r²SCAN+U", "program": "dft", "energy_above_hull_meV_per_atom": 76, "magnetic_order": "antiferromagnetic"}, "notes_on_the_results": {"notes": ["Every transition is moved up by 0.88 eV, which makes the least direct gap 1.41 eV, as in HSE06. The band gap in HSE06 is 1.37 eV, and without phonons nothing is absorbed between the two.", "The transition across r²SCAN+U's least direct gap is forbidden or nearly so: its Kane energy 2|p|²/m is under 0.01 eV. The first transition at that point whose mean Kane energy is 1 eV or more lies 2.91 eV higher.", "Direct absorption that is under 1 per μm, but can still matter in a thick piece, begins at the least direct gap of 1.41 eV.", "Some polarisation reaches 1 per μm at 1.87 eV, and at 2.00 eV all of them do, a spread of 0.13 eV. By axis, it is first reached at 1.99 eV along a, 1.90 eV along b and 1.87 eV along c.", "Up to 8 eV, the mean ε₂, smoothed by 0.1 eV, has a peak of 6.8 at 3.9 eV.", "Light of 589 nm lies above the direct gap, so the index there is the real part of a complex one, which we haven't tested and which can change fast with the wavelength. The mean index rises by 0.0404 from 656 to 486 nm, for an Abbe number of 49.4, which doesn't count, since the crystal absorbs at or near those wavelengths.", "Sunlight (AM1.5G) offers 34.2 mA/cm² above the band gap of 1.37 eV, of which a film 500 nm thick on a mirror, with no reflection at its front, absorbs 20.5. With only the radiative loss of a perfect absorber with that gap, a film's efficiency would be 20.0%. That is as uncertain as the absorption near the edge.", "The shift exceeds the gap that it corrects, so the strength of the absorption near the edge is uncertain. Where that absorption is strong, the index is uncertain too, even at long wavelengths. In a magnet one shift for all transitions is crude, and those within an ion's own shell, which colour many such crystals, are missing. Its magnetic order, with its orbitals, has less symmetry than the given structure, and so adds to any difference between polarisations. Domains, or warmth, would average that part out.", "The order of its spins splits polarisations that the given structure makes alike, so the spread of the onsets is unsure, and the birefringence may owe something to that order.", "The remaining notes are on the crystal's structure and ground state.", "The crystal's relaxation moved far from the starting structure."]}, "run_times": {"this_property": ["HSE06 single point with band energies (36 atoms, 20 k-points, bands at 14 k-points, spin-polarised): 3.8 min on 16 vCPUs (AMD EPYC).", "r²SCAN+U single point with independent-particle optics (36 atoms, 100 k-points, 50-point k-mesh for the optics, 346 bands, k·p interpolation between the k-points, spin-polarised): 6.7 min on 16 vCPUs (AMD EPYC).", "r²SCAN+U single point with independent-particle optics (36 atoms, 100 k-points, 1 k-point for the optics, 125 empty bands, spin-polarised): 3.9 min on 16 vCPUs (AMD EPYC).", "Together these used 3.8 vCPU-hours."]}}